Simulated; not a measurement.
{"formula": "In2SbAs", "space_group": "P-4m2", "property": "electric field gradients and quadrupole couplings", "method": {"name": "r²SCAN+rVV10", "program": "dft", "known_error": "In our tests on 74 crystals, 83 quadrupole couplings of various elements lay typically 10% from the measured ones, and within 25% four times in five, though small ones can be far off."}, "notes": ["The gradients are for atoms at rest. Vzz is the tensor's principal value of largest size. A coupling is the size of eQVzz/h, for the isotope's tabulated quadrupole moment Q (Stone, IAEA, INDC(NDS)-0833, 2021).", "Spin–orbit coupling is left out, which can move the gradients at and beside In and Sb. In our tests it moved some heavy elements' by next to nothing, and Bi's in Bi₂Se₃ by over half."], "caution": "Some of these results are doubtful; see the notes after them.", "values": {"sites": {"In": {"Vzz_1e21_V_per_m2": -0.96, "asymmetry": 0.27, "isotope": "115In", "quadrupole_coupling_size_MHz": 18.0, "highest_NQR_line_MHz": 2.98}, "Sb": {"Vzz_1e21_V_per_m2": 3.89, "asymmetry": 0.0, "isotope": "121Sb", "quadrupole_coupling_size_MHz": 51.1, "highest_NQR_line_MHz": 15.3}, "As": {"Vzz_1e21_V_per_m2": -2.72, "asymmetry": 0.0, "Vzz_axis": "along c", "isotope": "75As", "quadrupole_coupling_size_MHz": 20.4, "highest_NQR_line_MHz": 10.2}}}, "structure": {"cell": {"a": 4.456, "c": 6.309}, "sites": [["In", "2g", 0, 0.5, 0.2669], ["Sb", "1a", 0, 0, 0], ["As", "1c", 0.5, 0.5, 0.5]], "relaxed_in": "r²SCAN+rVV10", "starting_structure": "an ordered model of a disordered alloy, made by putting other elements into a structure from the Materials Project or the Crystallography Open Database and relaxing it with the learned potential PET-OMat"}, "ground_state": {"method": "r²SCAN+rVV10", "program": "dft", "energy_above_hull_meV_per_atom": 23, "magnetic_order": "none"}, "notes_on_the_results": {"notes": ["By Löwdin's projections, As's p orbital along the axis of Vzz holds 1.26 electrons, and the two across it 1.23 each on average. These counts move charge from anions to cations, so they compare only between sites with like neighbours, and to about 0.03 electron. In our tests an imbalance of under 0.2 electron followed the gradient poorly.", "At In and Sb, a coarser mesh of k-points may change the gradient by up to a quarter, or by 0.04 × 10²¹ V/m² where it is small.", "The remaining notes are on the crystal's structure and ground state.", "Another structure of this formula, one from Alexandria in space group I-42d, lies 13 meV per atom below the crystal.", "The ground state's bands, in r²SCAN+rVV10, touch or overlap only slightly, and that functional can close a real gap."]}, "run_times": {"this_property": ["r²SCAN+rVV10 single point with electric field gradients, 2 runs (4 atoms): 9 s (2,916 k-points) and 15 s (7,776 k-points) on 16 vCPUs (AMD EPYC).", "r²SCAN+rVV10 single point (4 atoms, 1,694 k-points): 26 s on 4 vCPUs (AMD EPYC).", "Together these used 8.1 vCPU-minutes."]}}